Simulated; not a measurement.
{"formula": "Cs3SrSn2Cl9", "space_group": "P-3m1", "property": "effective masses", "method": {"name": "r²SCAN+rVV10 without spin–orbit coupling or phonons, as the bare bands' conductivity masses, averaged over each edge's carriers at 300 K", "program": "The DFT code and BoltzTraP2 26.3.1", "known_error": "In our tests against HSE06 with spin–orbit coupling, r²SCAN's mean masses were 8% off for the electrons of 12 semiconductors and 13% off for the holes of nine, which were mostly too light."}, "notes": ["A carrier's mass is the harmonic mean over directions.", "The distance to the next band is the least at one k-point, among the states within 0.1 eV of the edge.", "Spin–orbit coupling on its heavy atoms can change the masses markedly.", "The remaining notes are on the crystal's structure and ground state.", "The gap of a halide in r²SCAN+rVV10 is typically 25 to 35% too narrow, by our tests.", "With spin–orbit coupling a gap in r²SCAN+rVV10 is usually too narrow, so it needn't be nearer the real one than the gap without."], "values": {"electron_mass_mₑ": 0.68, "electron_masses_by_direction_mₑ": {"in the ab plane": 0.58, "along c": 1.1}, "electron_density_of_states_mass_mₑ": 0.61, "effective_density_of_conduction_states_at_300_K_per_cm3": 1.2e+19, "conduction_bottom_at": "Γ", "distance_to_the_next_conduction_band_eV": 0.08, "hole_mass_mₑ": 0.52, "hole_masses_by_direction_mₑ": {"in the ab plane": 0.5, "along c": 0.56}, "hole_density_of_states_mass_mₑ": 0.49, "effective_density_of_valence_states_at_300_K_per_cm3": 8.5e+18, "valence_top_at": "Γ", "distance_to_the_next_valence_band_eV": 2.36}, "structure": {"cell": {"a": 7.874, "c": 9.65}, "sites": [["Cs", "1a", 0, 0, 0], ["Cs", "2d", "1/3", "2/3", 0.3288], ["Sr", "1b", 0, 0, 0.5], ["Sn", "2d", "1/3", "2/3", 0.836], ["Cl", "3e", 0.5, 0, 0], ["Cl", "6i", 0.168, 0.832, 0.6687]], "relaxed_in": "r²SCAN+rVV10", "starting_structure": "a calculated one from the Alexandria database"}, "ground_state": {"method": "r²SCAN+rVV10", "program": "dft", "energy_above_hull_meV_per_atom": 43, "magnetic_order": "none"}, "run_times": {"this_property": ["r²SCAN+rVV10 single point with band energies, 5 runs (15 atoms, 18 k-points): from 14 s (bands at 20 k-points) to 42 s (bands at 320 k-points) on 16 vCPUs (Intel Xeon), summing to 1.9 min.", "BoltzTraP2, band interpolation and Boltzmann transport (15 atoms, 4 bands, 129 irreducible k-points): 4 s on 4 vCPUs (AMD EPYC).", "Together these used 31 vCPU-minutes."]}}